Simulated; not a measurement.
{"material": "amorphous SiO₂/largely crystalline HfO₂ with an oxide layer of 50% La and 50% Mg", "family": "dipole layers between amorphous silica and largely crystalline hafnia", "design": {"dopant": "La", "codopant": "Mg", "share": 50}, "added_cations_1e14_per_cm2": {"La": 3.63, "Mg": 3.63}, "method": "Learned potentials made this structure. NEP89 quenched the two films, and PET-MAD relaxed them, and then, with every mass set to 25 u, melted the middle of the stack at 5000 K, held it at 3200 K for 4.5 ps, cooled it to 1400 K in 9 ps and then to 100 K, and relaxed it. r²SCAN at 500 eV (PAW, Γ point, dipole correction) then relaxed it for up to 12 steps, towards 0.12 eV/Å. Atoms tagged 0 stayed where the potentials put them, and those tagged 2 moved as one body. The undoped stacks' and crystalline oxides' values were calculated beforehand in the DFT code, with the same PAW files. A threshold shift is the vacuum step of a blank, which is the same stack with a layer of HfO₂, less this stack's.", "check_against_measurements": "This method missed its check: for six elements, differences between mean shifts were 0.32 V off, where 0.25 was allowed and predicting no change gives 0.44. That supports a large change's direction, and not its size. The other quantities are unchecked.", "limits": "There is no silicon channel, gate metal or fixed charge, and the layer was put at the interface by hand. The potentials have no explicit long-range electrostatics. PET-MAD's energies favour large dipoles more than r²SCAN's do, so it probably exaggerates differences between layers. The slab's free faces can set its gap. The melt's height is fixed by an assumed volume for each oxide, which the added thickness mostly repeats.", "note": "This is one small glass. Its step scatters from glass to glass by 0.6 to 1.2 V, depending on the layer, so only the mean of many is a prediction. A state's shares are as the DFT code divides it among the atoms, and another division would give other shares.", "zero_of_the_shifts": "The blank only adds HfO₂ to HfO₂, which should shift nothing, yet its vacuum step lies 0.26 ± 0.05 V from that of the stack with no layer, for an unknown cause. So the zero of these shifts is unsure by about that much, and those from the blank were mostly more negative than the measured ones.", "threshold_shift_of_all_cells_V": {"mean": -0.512, "standard_error": 0.077, "cells": 128, "mean_from_the_stack_with_no_layer": -0.247}, "r2SCAN": {"vacuum_step_hafnia_less_silica_eV": -1.375, "slab_gap_eV": 4.475, "highest_filled_state_shares": {"O": 0.95, "Si": 0.04, "Hf": 0.0, "Mg": 0.01, "La": 0.0}, "lowest_empty_state_shares": {"O": 0.4, "Si": 0.0, "Hf": 0.6, "Mg": 0.0, "La": 0.0}, "threshold_shift_V": -0.301, "largest_force_left_eV_per_angstrom": 0.163, "dopants": {"La": {"effective_coordination_number": 5.37, "oxygen_bond_angstrom": 2.422, "share_of_its_oxygens_on_Si": 0.38, "share_of_its_oxygens_on_Hf": 0.76}, "Mg": {"effective_coordination_number": 4.26, "oxygen_bond_angstrom": 2.027, "share_of_its_oxygens_on_Si": 0.29, "share_of_its_oxygens_on_Hf": 0.76}}, "Si_O_Si_bridges": 42, "oxygens_on_one_Si": 12, "O_O_bonds": 0}, "structure_from_the_learned_potentials": {"cell_angstrom": [10.5, 10.5, 29.0], "elements": "O O O O Si O O Si Si Si O O Si O O O O Si Si O O O O O Si Si O Si O O O O O Si Si Si O Si Si Si Si O O O O O O Si O O O O O O O O O O Si Si Si O O Si O O Si O O O Si O O O Hf O O Hf O O O Hf O O Hf O Hf Hf O O O O Hf Hf Hf O O O Hf Hf O O O O O O O Hf Hf Hf Hf O O Hf Hf O O O O Hf O O Hf Hf O Hf O Hf O O O Hf O O O O O O Hf O O O O O O Mg O Mg O O O Mg O La O O O La La Mg La O", "tags": "010010111110011101101110100110101000000001110010011010100001000001101110212112121222212221121112211222222211111112221111121121121212121222221211111111111111111111", "positions_angstrom": [[6.782, 2.084, 7.546], [6.868, 7.803, 10.438], [2.41, 1.189, 8.344], [6.141, 0.869, 5.307], [2.218, 9.92, 15.231], [6.708, 7.78, 6.575], [5.062, 7.438, 12.357], [10.325, 2.069, 10.926], [10.096, 5.05, 9.837], [6.413, 8.266, 11.922], [0.643, 5.688, 10.937], [4.824, 8.987, 5.428], [7.979, 6.825, 6.993], [1.097, 5.276, 13.707], [4.552, 6.118, 10.067], [1.96, 10.129, 16.788], [10.348, 5.186, 8.228], [2.358, 0.479, 9.811], [8.41, 7.424, 9.933], [9.706, 1.882, 7.949], [1.265, 1.306, 10.692], [7.505, 7.793, 13.03], [9.389, 8.362, 10.737], [5.014, 4.557, 7.744], [5.231, 0.655, 11.175], [10.426, 5.354, 6.613], [1.465, 5.712, 6.161], [1.164, 6.257, 12.353], [2.064, 9.422, 9.429], [2.702, 5.34, 8.439], [10.182, 3.47, 10.14], [10.083, 3.88, 6.056], [0.37, 7.453, 13.11], [9.359, 0.531, 8.783], [7.016, 2.098, 5.934], [4.957, 0.007, 6.035], [5.346, 5.989, 5.485], [6.513, 0.741, 8.403], [1.21, 9.049, 8.067], [5.143, 7.518, 6.095], [9.977, 2.309, 6.402], [8.691, 5.798, 10.201], [3.722, 10.424, 14.941], [2.048, 8.338, 14.955], [9.336, 6.486, 6.118], [7.905, 10.429, 8.422], [3.712, 0.412, 10.709], [2.366, 6.455, 7.312], [0.948, 1.643, 6.068], [5.952, 9.891, 11.951], [6.108, 1.072, 9.905], [7.331, 5.355, 7.182], [9.716, 10.086, 16.333], [8.602, 1.874, 5.594], [4.048, 3.592, 10.076], [1.222, 7.476, 7.857], [6.362, 3.542, 5.533], [3.753, 7.246, 6.958], [2.174, 0.802, 6.748], [4.271, 6.195, 11.671], [5.979, 4.816, 6.463], [10.334, 9.829, 8.342], [5.356, 10.391, 7.632], [4.13, 4.898, 9.06], [1.809, 9.721, 6.719], [2.75, 6.509, 12.094], [4.164, 3.332, 11.717], [3.577, 0.885, 5.927], [9.275, 0.983, 10.326], [4.796, 4.758, 12.281], [9.94, 0.33, 14.88], [8.545, 7.534, 8.313], [7.7, 5.619, 21.867], [7.773, 1.582, 17.919], [2.448, 6.738, 22.164], [2.469, 6.844, 19.977], [1.049, 0.298, 14.456], [9.45, 1.487, 22.165], [9.467, 7.17, 20.013], [7.698, 8.145, 21.675], [7.913, 6.978, 17.829], [4.198, 4.154, 23.264], [4.19, 2.898, 21.68], [5.948, 8.111, 23.626], [2.448, 1.489, 22.165], [2.705, 9.301, 19.579], [5.95, 6.737, 22.158], [4.197, 9.404, 23.262], [2.451, 5.304, 23.693], [0.661, 1.841, 18.028], [4.465, 8.279, 17.599], [0.695, 8.145, 21.677], [7.511, 7.955, 19.61], [2.128, 0.355, 18.553], [4.15, 2.852, 19.35], [5.951, 5.303, 23.687], [0.696, 2.895, 21.682], [5.91, 9.282, 19.657], [0.866, 6.673, 15.262], [5.949, 1.487, 22.163], [9.449, 2.86, 23.635], [2.446, 8.111, 23.633], [5.948, 0.051, 23.69], [2.449, 0.053, 23.691], [4.198, 0.372, 21.871], [7.698, 2.895, 21.679], [9.857, 4.49, 19.318], [6.387, 4.165, 16.276], [9.465, 0.666, 18.222], [0.667, 3.085, 19.639], [4.251, 7.96, 19.523], [9.237, 6.886, 15.396], [2.79, 6.126, 15.961], [0.698, 9.4, 23.262], [7.699, 9.399, 23.26], [9.449, 0.05, 23.692], [7.662, 4.189, 14.559], [0.311, 9.894, 19.121], [5.92, 6.745, 20.019], [8.446, 8.434, 16.521], [0.271, 7.281, 17.607], [7.699, 0.37, 21.873], [9.446, 5.568, 17.746], [2.608, 4.471, 16.969], [9.448, 8.108, 23.63], [0.821, 7.98, 19.482], [4.633, 4.036, 17.641], [7.7, 4.153, 23.26], [5.891, 2.083, 19.866], [9.447, 5.302, 23.689], [3.904, 1.375, 17.931], [0.699, 4.152, 23.266], [2.453, 1.768, 20.07], [5.947, 2.862, 23.631], [6.73, 9.076, 15.98], [0.699, 0.368, 21.872], [0.7, 5.617, 21.873], [2.447, 2.862, 23.637], [9.45, 6.736, 22.16], [4.19, 8.147, 21.677], [9.468, 1.78, 20.008], [4.197, 5.621, 21.872], [2.329, 4.064, 18.944], [9.553, 1.879, 15.09], [0.508, 4.888, 16.504], [9.36, 8.596, 12.615], [9.902, 2.339, 12.447], [4.088, 1.679, 15.785], [5.92, 2.309, 15.542], [9.02, 10.133, 13.785], [8.237, 9.455, 18.368], [7.618, 6.17, 14.284], [2.808, 3.0, 12.457], [7.66, 2.157, 13.727], [5.265, 2.071, 12.058], [2.691, 2.994, 15.721], [7.806, 4.297, 17.633], [6.031, 0.114, 17.823], [4.595, 7.802, 15.453], [7.749, 2.889, 19.493], [1.108, 2.937, 13.983], [6.009, 5.976, 15.491]]}, "structure_after_r2SCAN": {"cell_angstrom": [10.5, 10.5, 29.0], "elements": "O O O O Si O O Si Si Si O O Si O O O O Si Si O O O O O Si Si O Si O O O O O Si Si Si O Si Si Si Si O O O O O O Si O O O O O O O O O O Si Si Si O O Si O O Si O O O Si O O O Hf O O Hf O O O Hf O O Hf O Hf Hf O O O O Hf Hf Hf O O O Hf Hf O O O O O O O Hf Hf Hf Hf O O Hf Hf O O O O Hf O O Hf Hf O Hf O Hf O O O Hf O O O O O O Hf O O O O O O Mg O Mg O O O Mg O La O O O La La Mg La O", "tags": "010010111110011101101110100110101000000001110010011010100001000001101110212112121222212221121112211222222211111112221111121121121212121222221211111111111111111111", "positions_angstrom": [[6.782, 2.084, 7.546], [6.972, 7.898, 10.362], [2.41, 1.189, 8.344], [6.141, 0.869, 5.307], [2.674, 10.316, 14.533], [6.708, 7.78, 6.575], [5.278, 7.456, 12.281], [10.411, 2.098, 10.936], [10.154, 5.088, 9.834], [6.564, 8.382, 11.835], [0.743, 5.83, 10.807], [4.824, 8.987, 5.428], [7.979, 6.825, 6.993], [1.297, 5.593, 13.489], [4.716, 6.12, 9.971], [2.568, 10.898, 16.033], [10.348, 5.186, 8.228], [2.386, 0.466, 9.804], [8.489, 7.437, 9.904], [9.706, 1.882, 7.949], [1.309, 1.307, 10.668], [7.729, 7.984, 12.898], [9.542, 8.386, 10.567], [5.014, 4.557, 7.744], [5.233, 0.719, 11.183], [10.426, 5.354, 6.613], [1.465, 5.712, 6.161], [1.342, 6.526, 12.13], [2.081, 9.413, 9.419], [2.702, 5.34, 8.439], [10.263, 3.52, 10.18], [10.083, 3.88, 6.056], [0.66, 7.806, 12.855], [9.359, 0.531, 8.783], [7.016, 2.098, 5.934], [4.957, 0.007, 6.035], [5.346, 5.989, 5.485], [6.513, 0.741, 8.403], [1.21, 9.049, 8.067], [5.143, 7.518, 6.095], [9.977, 2.309, 6.402], [8.744, 5.821, 10.247], [4.147, 10.778, 14.101], [2.507, 8.717, 14.55], [9.336, 6.486, 6.118], [7.905, 10.429, 8.422], [3.737, 0.4, 10.705], [2.366, 6.455, 7.312], [0.948, 1.643, 6.068], [6.037, 9.963, 11.906], [6.104, 1.114, 9.894], [7.331, 5.355, 7.182], [10.384, 9.93, 15.745], [8.602, 1.874, 5.594], [4.011, 3.617, 10.073], [1.222, 7.476, 7.857], [6.362, 3.542, 5.533], [3.753, 7.246, 6.958], [2.174, 0.802, 6.748], [4.415, 6.271, 11.56], [5.979, 4.816, 6.463], [10.334, 9.829, 8.342], [5.356, 10.391, 7.632], [4.13, 4.898, 9.06], [1.809, 9.721, 6.719], [2.91, 6.758, 11.806], [4.13, 3.399, 11.712], [3.577, 0.885, 5.927], [9.318, 1.035, 10.328], [4.781, 4.83, 12.247], [10.372, 0.404, 14.431], [8.545, 7.534, 8.313], [8.187, 5.972, 21.281], [8.268, 2.044, 17.335], [2.935, 7.091, 21.578], [2.968, 7.231, 19.396], [1.369, 0.524, 13.784], [9.937, 1.84, 21.579], [9.948, 7.496, 19.358], [8.185, 8.498, 21.089], [8.275, 7.398, 17.329], [4.685, 4.508, 22.678], [4.677, 3.251, 21.095], [6.436, 8.464, 23.041], [2.935, 1.843, 21.579], [3.139, 9.69, 18.996], [6.437, 7.09, 21.573], [4.685, 9.757, 22.676], [2.938, 5.657, 23.108], [1.153, 2.268, 17.41], [4.87, 8.764, 17.057], [1.182, 8.498, 21.092], [7.954, 8.444, 19.042], [2.585, 0.758, 17.947], [4.61, 3.216, 18.861], [6.439, 5.656, 23.101], [1.184, 3.249, 21.096], [6.356, 9.705, 19.134], [1.267, 7.114, 15.002], [6.437, 1.84, 21.578], [9.936, 3.213, 23.049], [2.933, 8.465, 23.047], [6.436, 0.404, 23.104], [2.937, 0.406, 23.105], [4.685, 0.726, 21.285], [8.185, 3.248, 21.093], [10.227, 4.798, 18.906], [6.797, 4.439, 15.948], [9.951, 1.081, 17.393], [1.094, 3.431, 19.07], [4.723, 8.365, 18.957], [9.591, 7.066, 15.07], [3.216, 6.526, 15.548], [1.186, 9.753, 22.676], [8.186, 9.753, 22.674], [9.937, 0.403, 23.106], [8.07, 4.267, 14.24], [0.785, 10.27, 18.369], [6.406, 7.17, 19.442], [8.708, 8.755, 15.916], [0.858, 7.589, 17.095], [8.187, 0.723, 21.287], [9.852, 6.022, 17.42], [3.053, 4.88, 16.571], [9.935, 8.462, 23.044], [1.334, 8.41, 18.913], [5.086, 4.455, 17.245], [8.188, 4.506, 22.674], [6.379, 2.427, 19.314], [9.935, 5.656, 23.103], [4.376, 1.773, 17.437], [1.186, 4.505, 22.68], [2.894, 2.088, 19.505], [6.435, 3.216, 23.046], [7.042, 9.575, 15.421], [1.186, 0.722, 21.286], [1.188, 5.97, 21.287], [2.935, 3.215, 23.051], [9.938, 7.089, 21.574], [4.677, 8.5, 21.091], [9.976, 2.059, 19.383], [4.685, 5.974, 21.286], [2.798, 4.433, 18.535], [9.921, 1.792, 15.156], [0.95, 5.185, 16.194], [9.57, 8.805, 12.367], [10.047, 2.396, 12.474], [4.336, 1.929, 15.274], [6.23, 2.519, 15.275], [9.228, 10.365, 13.459], [8.655, 9.892, 17.697], [8.071, 6.249, 13.956], [2.762, 3.095, 12.427], [7.821, 2.149, 13.58], [5.254, 2.156, 12.023], [3.121, 3.422, 15.321], [8.23, 4.74, 17.252], [6.481, 0.606, 17.306], [5.017, 8.113, 14.956], [8.292, 3.271, 18.957], [1.159, 3.338, 14.062], [6.457, 6.216, 15.126]]}, "run_times": ["melt and quench of 2 cells with the learned potential PET-MAD, 64 runs (162 atoms): 2,331 to 4,431 s each on 4 vCPUs (AMD EPYC, Intel Xeon).", "r²SCAN relaxation, 128 runs (162 atoms): 132 to 919 s each on 16 vCPUs (AMD EPYC, Intel Xeon).", "HSE06 single point, 4 runs (162 atoms): 407 to 680 s each on 16 vCPUs (AMD EPYC, Intel Xeon)."]}